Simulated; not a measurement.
{"series": "Loss of Et from MO2Et2 as a radical, in the gas", "what_changes": "the central atom, M", "about": "These values are gathered from the members' own records, and the series may have further members that aren't given here. A pair of members is compared in the methods that have both. The methods disagree on it if two put it in opposite orders, each by more than any stated margin, and it's otherwise too close to tell if one is within that margin. Signs are counted likewise. A percentage is null where the mean size is within the margin. Agreement between methods doesn't show that they're right.", "quantities": [{"quantity": "the reaction's enthalpy at 298 K, in kJ/mol", "methods_and_checks": ["Single points, in Gaussian bases, on PBE0-D3(BJ) structures, with shared vibrational and spin–orbit terms. CCSD(T) is in a triple-zeta basis, with MP2's correction to quadruple zeta. A member may never have been made. The check that follows covers only the members that are marked as within it. On 30 measured transition metals' bond enthalpies (nearly all to F, Cl or methyl, and none of them to Zr or Hf), ωB97M-V is off by a mean of 18 kJ/mol (4.8%), and passes the marks that were set beforehand."], "members": [{"member": "CrO2Et2", "note": "It's within the check. ωB97M-V's reaction energy is 26 kJ/mol below CCSD(T)'s 213 (both electronic), so the main value is unsure. CCSD(T) is unsure for CrO2Et, whose T1 diagnostic is 0.040.", "ωB97M-V": 172.9, "PBE0-D3(BJ)": 172.4, "r²SCAN-D4": 192.1, "ωB97M(2)": 226.1, "CCSD(T)": 198.7}, {"member": "MoO2Et2", "note": "It's within the check.", "ωB97M-V": 254.9, "PBE0-D3(BJ)": 253.8, "r²SCAN-D4": 248.6, "ωB97M(2)": 266.3, "CCSD(T)": 263.9}, {"member": "WO2Et2", "note": "It's within the check.", "ωB97M-V": 307.3, "PBE0-D3(BJ)": 302.1, "r²SCAN-D4": 291.4, "ωB97M(2)": 315.7, "CCSD(T)": 309.9}], "agreement": {"margin": 4.0, "all methods": {"on_each_member's_sign": {"agree": 3, "disagree": 0}, "on_each_pair's_order": {"agree": 3, "disagree": 0}}, "PBE0-D3(BJ) against ωB97M-V": {"on_each_member's_sign": {"agree": 3, "disagree": 0}, "on_each_pair's_order": {"agree": 3, "disagree": 0}, "mean_difference": -2.27, "mean_absolute_difference_as_percent_of_the_mean_size": 0.9, "mean_absolute_difference_in_changes_between_members_as_percent_of_their_mean_size": 3.5}, "r²SCAN-D4 against ωB97M-V": {"on_each_member's_sign": {"agree": 3, "disagree": 0}, "on_each_pair's_order": {"agree": 3, "disagree": 0}, "mean_difference": -1.0, "mean_absolute_difference_as_percent_of_the_mean_size": 5.6, "mean_absolute_difference_in_changes_between_members_as_percent_of_their_mean_size": 26.1}, "ωB97M(2) against ωB97M-V": {"on_each_member's_sign": {"agree": 3, "disagree": 0}, "on_each_pair's_order": {"agree": 3, "disagree": 0}, "mean_difference": 24.3, "mean_absolute_difference_as_percent_of_the_mean_size": 9.9, "mean_absolute_difference_in_changes_between_members_as_percent_of_their_mean_size": 33.3}, "CCSD(T) against ωB97M-V": {"on_each_member's_sign": {"agree": 3, "disagree": 0}, "on_each_pair's_order": {"agree": 3, "disagree": 0}, "mean_difference": 12.5, "mean_absolute_difference_as_percent_of_the_mean_size": 5.1, "mean_absolute_difference_in_changes_between_members_as_percent_of_their_mean_size": 17.3}}}, {"quantity": "the length of the bond that breaks, in Å", "methods_and_checks": ["Relaxed in PBE0-D3(BJ), in the DFT code. On 33 measured gas-phase bond lengths, PBE0-D3(BJ) is off by a mean of 0.009 Å (0.5%), and passes the marks that were set beforehand."], "members": [{"member": "CrO2Et2", "PBE0-D3(BJ)": 1.961}, {"member": "MoO2Et2", "PBE0-D3(BJ)": 2.105}, {"member": "WO2Et2", "PBE0-D3(BJ)": 2.105}]}]}